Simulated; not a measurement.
{"fragment": "NH2NH", "formula": "H3N2", "covered_by": "dmpd*, 2 in the cell, or 1.2 a nm²", "abbreviations": {"dmpd": "2,4-dimethylpentadienyl, C7H11"}, "face": "Ru(10-15)", "about": "Part of a network of reactions for the thermal atomic layer deposition of Ru on itself. The slab was cut from the crystal at rev-vdW-DF2's lattice (a = 2.711, c = 4.276 Å), and is 7.2 Å thick, with its lowest 50% of atoms held. It has narrow (0001) terraces, between steps of both close-packed sorts. In rev-vdW-DF2's tests of this slab with Cl, CO and an adatom, a finer k-mesh than the energies' moved an energy of adsorption by up to 0.01 eV (0.6%), a wider cell (where the site was the same) by 0.01 eV (0.6%), and more held layers by 0.13 eV (7.0%), where the percentages are of those energies' mean size.", "method": "Plane-wave PAW DFT in our DFT code. rev-vdW-DF2 made the structures and vibrations, from starts that learned potentials proposed, and r²SCAN+rVV10, optB88-vdW and RPBE are single points on those structures. optB88-vdW is close kin to rev-vdW-DF2, so their agreement shows little. RPBE has no dispersion, so it binds large fragments too weakly, to the slab and to each other. A star marks what is adsorbed. Energies are electronic, with no zero-point energy unless they say so. PET-MAD ran with D3 dispersion. The slab is Ru100, with its lowest 50 atoms held, in a cell of 1.69 nm² by 25 Å, with a dipole correction. Its k-mesh is 2×2 shifted for structures and 2×2 shifted for energies, which are extrapolated from a Gaussian smearing of 0.2 eV. Each energy had a search for lower electronic states. rev-vdW-DF2's also tested for a magnet, and the other methods have spin only where it found one. In a bond or a structure the slab's atoms are marked (s) and the layer's (l), and z is from the slab's highest atom under the layer alone. Atoms count as bonded within 1.22 times the sum of their covalent radii plus 0.1 Å, and hollows of different stacking aren't told apart. Wavenumbers are with the slab held still, so by the reduced mass the stretch of a bond to one of its atoms is too low, by up to about half where that atom is much the lighter. The layer is held still too, so the stretch of a heavy atom's bond to one of its light atoms can be several times too low. The layer's copies are spectators, and whatever the equation names is added to them. Every structure has that same count, which stay whole on the slab but are arranged anew, and its energy is taken against the layer alone, as its own search arranged it, which needn't be the lowest way. What is added can squeeze the spectators into the rest of a small cell, which can cost more than on a wide face at this coverage. Only a metal atom that is added, bare or in a complex, may bond to spectators, and not if one of its ligands is their like. Any other bond to one counts as another species, and so as another step. Whether such a layer would form, or last at a process's temperature, isn't tested here.", "the_layer_alone_in_rev-vdW-DF2": {"copies_by_their_bonds": {"C to 1 Ru (×3); C to 2 Ru (×2)": 1, "C to 1 Ru (×2); C to 2 Ru (×3)": 1}}, "known_errors": ["Against 9 binding energies of H, O and small molecules on Ru, Rh and Ir, derived from measurements, the mean absolute error was 0.33 eV (29% of the mean size) in rev-vdW-DF2, 0.49 (43%) in r²SCAN+rVV10, 0.33 (29%) in optB88-vdW and 0.29 (25%) in RPBE. In rev-vdW-DF2, all of them were too strong. RPBE's error is mostly that of NH₃ and two alkanes, which it binds too weakly or not at all. In rev-vdW-DF2, 7 differences between them of over 0.2 eV (0.61 on average) were 25% off, and 100% had the right sign. So rev-vdW-DF2 missed our pass mark (0.2 eV and 25%, with differences under 50% off and 85% right in sign). Trends between faces are barely tested. No measured case had a halogen, a precursor or a large ligand, or was on Mo or a compound.", "That check is of clean faces. Among spectators only two values were checked, water's binding among O on Ru and CO's barrier to burning among O on Rh (with 0.44 of a layer, against the measured 0.5), and the mean absolute error was 0.18 eV (20% of the mean size) in rev-vdW-DF2, 0.33 (37%) in r²SCAN+rVV10, 0.18 (21%) in optB88-vdW and 0.27 (30%) in RPBE. These are too few for a pass.", "A lower arrangement may exist. A fragment that is no step's reactant has seldom had such a start.", "Of 161 random states and tops on covered faces, a search twice as long from another seed found one lower by over 0.1 eV for 29 (18%), by 1.12 eV at most, and only a higher one for 25. It found one for 1 of the 2 that had none.", "In 14 random cases with no spin in the narrower cells, VASP's r²SCAN+rVV10 gave the saddles' heights over their two ends within 0.008 eV of this program's on average (1.0% of their mean size), and 0.04 eV at worst."], "search": "The learned potential PET-MAD relaxed 66 starts, and then 32 changes to the lowest. Another learned potential relaxed the lowest again. DFT relaxed 4 of the proposed structures.", "reaction": "2 NH3(g) → NH2NH* + 1.5 H2(g)", "its_energy_eV": {"covered": {"rev-vdW-DF2": 0.23, "r²SCAN+rVV10": 0.26, "optB88-vdW": 0.21, "RPBE": 1.24, "range": "1.03 eV, 212% of their mean size (0.05 eV without RPBE)", "signs": "agree"}, "clean": {"rev-vdW-DF2": -0.06, "r²SCAN+rVV10": -0.06, "optB88-vdW": -0.03, "RPBE": 0.94}}, "rise_from_the_clean_face_eV": {"rev-vdW-DF2": 0.29, "r²SCAN+rVV10": 0.31, "optB88-vdW": 0.24, "RPBE": 0.29, "range": "0.07 eV, 25% of their mean size (0.07 eV without RPBE)", "signs": "agree"}, "in_rev-vdW-DF2": {"bonded": "N to 2 Ru; N to 1 Ru", "bonded_on_the_clean_face": "N to 2 Ru; N to 1 Ru", "bonds_to_the_slab_Å": {"N1–Ru(s)": [2.11, 2.14], "N3–Ru(s)": [2.19]}, "own_bonds_Å": {"N1–H2": 1.03, "N1–N3": 1.45, "N3–H4": 1.03, "N3–H5": 1.03}, "bader_charge_e": -0.33, "bader_charges_e": {"N1": -0.72, "H2": 0.34, "N3": -0.68, "H4": 0.36, "H5": 0.37}, "work_function_eV": {"the_layer_alone": 4.01, "with_it": 3.72}, "wavenumbers_cm-1": "194 213 322 376 465 591 682 877 1002 1177 1276 1536 3236 3276 3338", "to_the_nearest_spectators_Å": ["H4–H(l) 2.24", "N1–H(l) 2.73"], "structure_Å": "N1 0.00 0.00 1.34; H2 -0.25 -0.18 2.32; N3 1.28 0.69 1.23; H4 1.25 1.62 1.66; H5 2.05 0.13 1.61; Ru(s) 0.01 -1.46 -0.18; Ru(s) -1.25 0.88 -0.16; Ru(s) 1.28 0.75 -0.95; H(l) 2.46 3.45 2.13; H(l) -2.24 1.34 2.12"}, "notes": ["Some of the clean face's values are from a cell of another width."], "run_times": ["a search for a fragment's layers with the learned potential PET-MAD (190 atoms): 2,740 s on 16 vCPUs (AMD EPYC).", "anneals by molecular dynamics, and relaxations with a learned potential, and not DFT (136 atoms): 121 s on one shared H100.", "relaxations with a learned potential, and not DFT, 2 runs (136 to 141 atoms): 2 s each on one shared H100.", "rev-vdW-DF2 relaxation of a slab in our DFT code, 8 runs (136 to 141 atoms): 371 to 1,917 s each on 16 vCPUs (AMD EPYC, Intel Xeon).", "rev-vdW-DF2 single point on a slab in our DFT code, with a search for lower electronic states, 3 runs (136 to 141 atoms): 202 to 1,862 s each on 16 vCPUs (AMD EPYC, Intel Xeon).", "a search for a fragment's poses with the learned potential PET-MAD (105 atoms): 192 s on 16 vCPUs (Intel Xeon).", "a search for a fragment's poses among spectators with the learned potential PET-MAD (141 atoms): 692 s on 16 vCPUs (AMD EPYC).", "r²SCAN+rVV10 single point on a slab in our DFT code, with a search for lower electronic states, 2 runs (136 to 141 atoms): 356 to 408 s each on 16 vCPUs (AMD EPYC).", "optB88-vdW single point on a slab in our DFT code, with a search for lower electronic states, 2 runs (136 to 141 atoms): 68 to 75 s each on 16 vCPUs (AMD EPYC).", "RPBE single point on a slab in our DFT code, with a search for lower electronic states, 2 runs (136 to 141 atoms): 62 to 82 s each on 16 vCPUs (AMD EPYC).", "rev-vdW-DF2 force constants of an adsorbate by finite differences in our DFT code (141 atoms): 1,074 s on 16 vCPUs (AMD EPYC)."]}